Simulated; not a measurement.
{"formula": "KNaY2Cl8", "space_group": "P2/m", "property": "Bader charges", "method": {"name": "r²SCAN+rVV10, with Bader's analysis of the density", "program": "our DFT code", "known_error": "In our tests on over 100 crystals, our DFT code's and VASP's mean charges of an element differed by 0.01 e in the median, and by about 0.3 e at most, in perchlorates, where our DFT code's match a calculation with all the electrons."}, "notes": ["A Bader charge is not an oxidation state: in a salt it's usually smaller, and in an alloy it also counts how the atoms share the space.", "Our own script averages the atoms' charges, and gives any maximum of the density on a bond between two like atoms of a non-metal or metalloid to those atoms.", "The remaining notes are on the crystal's structure and ground state.", "The gap of a halide in r²SCAN+rVV10 is typically 25 to 35% too narrow, by our tests."], "structure": {"cell": {"a": 6.299, "b": 8.189, "c": 6.678, "beta": 92.55}, "sites": [["K", "1a", 0, 0, 0], ["Na", "1b", 0, 0.5, 0], ["Y", "2l", 0.5, 0.255, 0.5], ["Cl", "2m", 0.2733, 0, 0.6309], ["Cl", "2n", 0.2675, 0.5, 0.6461], ["Cl", "4o", 0.2638, 0.2694, 0.1752]], "relaxed_in": "r²SCAN+rVV10", "starting_structure": "a calculated one from the Alexandria database"}, "values": {"mean_charges_e": {"K": 0.85, "Na": 0.89, "Y": 2.2, "Cl": -0.77}, "mean_basin_volumes_Å3": {"K": 20.0, "Na": 9.5, "Y": 14.2, "Cl": 35.2}}, "ground_state": {"method": "r²SCAN+rVV10", "program": "our DFT code", "energy_above_hull_meV_per_atom": 53, "magnetic_order": "none"}, "run_times": {"this_property": ["Our DFT code, r²SCAN+rVV10 single point with Bader charges (12 atoms, 108 k-points): 12 s on 16 vCPUs (Intel Xeon)."]}}